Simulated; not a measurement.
{"formula": "Ru5ZnSi4", "space_group": "P4/mmm", "property": "Bader charges", "method": {"name": "r²SCAN, with Bader's analysis of the density", "program": "our DFT code", "known_error": "In our tests on over 100 crystals, our DFT code's and VASP's mean charges of an element differed by 0.01 e in the median, and by about 0.3 e at most, in perchlorates, where our DFT code's match a calculation with all the electrons."}, "notes": ["Sites are numbered by element in the order of the structure's list, and are given only where an element's atoms differ by 0.05 e or more.", "A Bader charge is not an oxidation state: in a salt it's usually smaller, and in an alloy it also counts how the atoms share the space.", "Our own script averages the atoms' charges, and gives any maximum of the density on a bond between two like atoms of a non-metal or metalloid to those atoms.", "Electrons between the atoms, as in an electride, count as an atom's unless the density has a maximum there."], "structure": {"cell": {"a": 2.914, "c": 14.791}, "sites": [["Ru", "1a", 0, 0, 0], ["Ru", "2g", 0, 0, 0.1945], ["Ru", "2g", 0, 0, 0.3877], ["Zn", "1d", 0.5, 0.5, 0.5], ["Si", "2h", 0.5, 0.5, 0.0999], ["Si", "2h", 0.5, 0.5, 0.3013]], "relaxed_in": "r²SCAN", "starting_structure": "a calculated one from the Open Quantum Materials Database"}, "values": {"mean_charges_e": {"Ru": -0.78, "Zn": 0.36, "Si": 0.88}, "charges_of_unlike_sites_e": {"Ru1": -0.74, "Ru2": -0.76, "Ru3": -0.82, "Si1": 0.84, "Si2": 0.92}, "mean_basin_volumes_Å3": {"Ru": 15.5, "Zn": 10.9, "Si": 9.3}}, "ground_state": {"method": "r²SCAN", "program": "our DFT code", "energy_above_hull_meV_per_atom": 5, "magnetic_order": "none"}, "run_times": {"this_property": ["Our DFT code, r²SCAN single point with Bader charges (10 atoms, 676 k-points): 31 s on 4 vCPUs (AMD EPYC)."]}}